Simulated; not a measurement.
{"material": "Zn on BeTe(110)", "family": "semiconductors under one contact", "design": {"semiconductor": "BeTe", "face": "(110)", "contact": "Zn"}, "name": "Zn on BeTe(110)", "semiconductor": "BeTe", "semiconductor_face": "(110)", "contact": "Zn", "contact_structure": "hcp", "contact_space_group": "P6_3/mmc", "spin": "none, so any magnetic order is left out", "terminating_element": null, "segregated_element": null, "method": "Periodic cells of alternating semiconductor and contact, each with two interfaces and its own orientation of the contact, which takes the strain. The learned potential PET-MAD chose each cell's endings and arrangement. Our DFT code then relaxed all but the semiconductor's middle in r²SCAN (PAW, 480 eV). A barrier joins r²SCAN's Fermi level to the bulk's HSE06 band edges through the electrostatic potential in that middle, with spin–orbit coupling in the valence edge. It and the interface energy are means of the cell's two interfaces. The interface energy is against the bulk semiconductor and the strained contact, whose strain energy is the learned potential's, at the chemical potentials given, and against the pure element for any added atoms. A relaxation has settled once its forces are under 0.12 eV/Å and the next step promises under 0.03 eV, or once they are under 0.35 eV/Å and two steps have gained under 0.03 eV.", "check_against_measurements": {"summary": "The calculated electron barriers were compared with 84 published values, for cleanly laid metals and a few silicides on 16 semiconductors, and their difference between two semiconductors under one contact was 0.42 eV off (root mean square), or 0.38 eV without two partly finished cases. Diamond, SiC, GaN and ZnO were then set aside, as their barriers had been 0.6 to 1.2 eV off in separate checks of changing the contact, and on the other eleven it was 0.30 eV off, against 0.58 eV for predicting none, with barriers that were 0.16 eV too low on average, and nearly 0.4 eV on ZnS, ZnTe and CdTe. The difference between two contacts on one III–V crystal was worse than predicting none, and so was that between two nitrides or other such compounds on Si or Ge. On Ge, counting a later comparison, six of the seven contacts that were calculated under 0.35 eV measure 0.49 to 0.60. The ordered alloys, InAs, GaSb, AlSb, AlP, BP, BAs, BeTe, CdSe, the polar faces of CdS, compound contacts on any of these but Si and Ge, hole barriers, interface energies and the effect of changing the face are unchecked.", "properties": {"electron barrier": {"bar": "missed, with an error in a change of 0.42 eV, against a bar of 0.40 and 1.50 for predicting no change, once two partly finished cases are counted", "least_change_taken_as_resolved": "0.45 eV"}}, "failed": {"a barrier's change between two contacts on one III–V crystal": "an error in a change of 0.22 eV, against a bar of 0.40 and 0.17 for predicting no change", "a barrier's change between two nitrides or other such compounds on Si or Ge": "an error in a change of 0.36 eV, against a bar of 0.40 and 0.26 for predicting no change"}}, "notes": ["every interface is clean and at 0 K; the search lets the outer 3 to 4 Å of each crystal mix, which for a reactive metal can take up most or all of the contact, as that may be only 11 Å thick", "the search is short and can miss the lowest arrangement, and the barriers have no image lowering or band bending", "the k-mesh is shifted to leave out the zone's centre, so states at a band's very edge aren't sampled; a negative barrier means that the Fermi level lies in the band, and its size is rough", "VASP supplied the band edges' small steps from the k-mesh to the true extrema, and the spin–orbit shift"], "caution": "Some of these results are doubtful; see the notes after them.", "electron_barrier_eV": 1.59, "hole_barrier_eV": 0.81, "hse06_band_gap_eV": 2.41, "interface_energy_J_per_m2": 0.45, "values_are": "means over the cells", "cells_without_a_result": 0, "barrier_standard_error_eV": 0.08, "barrier_standard_error_is": "from the 0.14 eV by which such a contact's cells usually scatter", "chemical_potentials_against_the_elements_eV": {"Be": -0.47, "Te": -0.47, "Zn": 0.0}, "cells": [{"contact_face": "(0001)", "contact_strains_percent": [4.9, -1.6], "area_angstrom2": 68.0, "formula": "Be34Te41Zn77", "electron_barrier_eV": 1.52, "hole_barrier_eV": 0.89, "interface_energy_J_per_m2": 0.42, "rough_electron_barriers_at_the_semiconductors_upper_and_lower_faces_from_the_field_in_its_middle_eV": [1.41, 1.62], "k_mesh": [4, 4, 1], "largest_force_eV_per_angstrom": 0.054, "relaxation_settled": true, "thickest_mixed_layer_angstrom": 2.4, "contact_atoms": 77, "contact_atoms_over_3.6_angstrom_from_the_semiconductors": 59, "structure_from_the_learned_potential": {"lattice_angstrom": [[4.002, 5.66, 0.0], [-8.005, 5.66, 0.0], [-1.53, 3.122, 43.887]], "species": ["Zn", "Zn", "Zn", "Zn", "Zn", "Zn", "Zn", "Zn", "Zn", "Zn", "Zn", "Zn", "Zn", "Zn", "Zn", "Zn", "Zn", "Zn", "Zn", "Zn", "Zn", "Te", "Zn", "Te", "Te", "Be", "Te", "Te", "Te", "Be", "Be", "Be", "Be", "Be", "Te", "Te", "Te", "Te", "Te", "Te", "Be", "Be", "Be", "Te", "Te", "Te", "Be", "Be", "Be", "Te", "Te", "Te", "Be", "Be", "Be", "Te", "Te", "Te", "Be", "Be", "Be", "Te", "Te", "Te", "Be", "Be", "Be", "Te", "Te", "Te", "Be", "Be", "Be", "Te", "Te", "Te", "Be", "Be", "Be", "Te", "Te", "Te", "Be", "Be", "Be", "Be", "Be", "Be", "Te", "Te", "Te", "Be", "Te", "Te", "Te", "Zn", "Zn", "Zn", "Te", "Te", "Zn", "Zn", "Zn", "Zn", "Zn", "Zn", "Zn", "Zn", "Zn", "Zn", "Zn", "Zn", "Zn", "Zn", "Zn", "Zn", "Zn", "Zn", "Zn", "Zn", "Zn", "Zn", "Zn", "Zn", "Zn", "Zn", "Zn", "Zn", "Zn", "Zn", "Zn", "Zn", "Zn", "Zn", "Zn", "Zn", "Zn", "Zn", "Zn", "Zn", "Zn", "Zn", "Zn", "Zn", "Zn", "Zn", "Zn", "Zn", "Zn", "Zn", "Zn", "Zn"], "cartesian_positions_angstrom": [[-1.909, 2.102, -16.817], [-0.439, 7.219, -16.738], [0.644, 2.6, -16.702], [-3.004, 6.649, -16.615], [-4.891, 8.76, -16.526], [-3.7, 4.13, -16.41], [-2.364, 9.262, -16.38], [-5.51, 6.087, -16.404], [-4.11, 11.286, -16.28], [-1.199, 4.739, -16.277], [1.414, 5.093, -16.02], [-1.752, 7.678, -14.558], [-0.661, 3.028, -14.493], [0.804, 8.025, -14.522], [-6.76, 7.069, -14.41], [-4.27, 7.205, -14.284], [-0.177, 5.754, -14.067], [-5.891, 4.546, -14.019], [2.533, 6.244, -13.956], [-2.424, 6.486, -12.587], [-5.79, 8.31, -12.419], [-4.043, 10.356, -12.328], [-2.041, 2.683, -12.237], [-4.031, 4.435, -12.058], [0.069, 4.298, -11.896], [-3.97, 11.379, -10.074], [-5.955, 7.094, -10.018], [-1.996, 7.076, -10.0], [1.984, 7.042, -9.962], [-3.997, 5.67, -9.904], [-0.025, 5.68, -9.872], [-5.981, 8.496, -8.009], [-2.016, 8.524, -7.996], [-2.004, 2.828, -7.989], [-3.996, 9.932, -8.061], [-4.004, 4.223, -7.978], [0.004, 4.214, -7.962], [-2.001, 7.075, -6.004], [-6.004, 7.075, -6.004], [-2.001, 1.415, -6.004], [-4.002, 5.66, -6.004], [-8.005, 5.66, -6.004], [0.0, 5.66, -6.004], [-4.002, 4.245, -4.002], [-4.002, 9.905, -4.002], [0.0, 4.245, -4.002], [-2.001, 8.49, -4.002], [-6.004, 8.49, -4.002], [-2.001, 2.83, -4.002], [-2.001, 7.075, -2.001], [-6.004, 7.075, -2.001], [-2.001, 1.415, -2.001], [-4.002, 5.66, -2.001], [-8.005, 5.66, -2.001], [0.0, 5.66, -2.001], [-4.002, 4.245, 0.0], [-4.002, 9.905, 0.0], [0.0, 4.245, 0.0], [-2.001, 8.49, 0.0], [-6.004, 8.49, 0.0], [-2.001, 2.83, 0.0], [-2.001, 7.075, 2.001], [-6.004, 7.075, 2.001], [-2.001, 1.415, 2.001], [-4.002, 5.66, 2.001], [-8.005, 5.66, 2.001], [0.0, 5.66, 2.001], [-4.002, 4.245, 4.002], [-4.002, 9.905, 4.002], [0.0, 4.245, 4.002], [-2.001, 8.49, 4.002], [-6.004, 8.49, 4.002], [-2.001, 2.83, 4.002], [-2.001, 7.075, 6.004], [-6.004, 7.075, 6.004], [-2.001, 1.415, 6.004], [-4.002, 5.66, 6.004], [-8.005, 5.66, 6.004], [0.0, 5.66, 6.004], [-4.007, 9.895, 8.013], [-4.0, 4.25, 8.02], [-0.005, 4.252, 8.021], [-2.004, 8.501, 7.969], [-1.996, 2.833, 7.996], [-6.016, 8.496, 7.995], [-4.031, 5.686, 10.014], [-4.002, 11.299, 10.019], [0.017, 5.681, 10.014], [2.019, 7.042, 9.969], [-2.005, 7.071, 9.971], [-6.031, 7.057, 9.975], [-2.007, 8.84, 11.526], [-4.074, 4.368, 12.083], [-3.933, 10.002, 12.146], [-0.016, 4.516, 12.137], [-1.981, 2.811, 12.145], [-6.034, 8.451, 12.186], [-0.132, 5.908, 14.434], [-1.949, 1.701, 14.518], [-6.119, 7.234, 14.546], [-4.42, 5.18, 14.682], [-3.355, 10.433, 14.862], [-1.499, 8.727, 15.802], [-2.178, 6.2, 15.926], [2.124, 4.614, 15.844], [-3.987, 8.183, 15.905], [-2.984, 3.685, 16.036], [-0.377, 4.301, 16.267], [-4.452, 9.866, 17.963], [-0.103, 8.233, 18.096], [-2.67, 7.81, 18.151], [1.014, 3.527, 18.222], [-1.549, 2.988, 18.174], [0.232, 1.033, 18.21], [-5.246, 7.251, 18.204], [-3.456, 5.262, 18.166], [-5.959, 4.732, 18.183], [1.677, 6.154, 18.259], [-0.892, 5.757, 18.412], [2.081, 4.576, 20.465], [1.339, 2.007, 20.604], [-3.406, 10.773, 20.484], [0.258, 6.722, 20.57], [-0.469, 4.09, 20.537], [-1.195, 1.504, 20.56], [-1.552, 8.733, 20.486], [-2.324, 6.196, 20.562], [-3.015, 3.613, 20.453], [-4.113, 8.199, 20.518], [-4.873, 5.654, 20.493], [0.967, 3.618, 22.818], [0.227, 1.074, 22.905], [-4.498, 9.793, 22.702], [-0.836, 5.66, 22.789], [-1.594, 3.098, 22.786], [1.708, 6.183, 22.805], [-2.681, 7.767, 22.823], [-3.395, 5.144, 22.722], [-0.14, 8.269, 22.855], [-5.238, 7.253, 22.862], [-5.95, 4.639, 22.746], [2.054, 4.575, 25.053], [1.331, 1.996, 25.26], [-3.425, 10.749, 24.959], [0.261, 6.659, 25.034], [-0.466, 4.035, 25.079], [-1.22, 1.507, 25.186], [-1.499, 8.659, 25.23], [-2.293, 6.162, 24.963], [-2.977, 3.517, 25.112], [-4.082, 8.165, 25.14], [-4.868, 5.635, 24.922]]}, "structure_relaxed_in_r2scan": {"lattice_angstrom": [[4.002, 5.66, 0.0], [-8.005, 5.66, 0.0], [-1.532, 3.169, 44.012]], "species": ["Zn", "Zn", "Zn", "Zn", "Zn", "Zn", "Zn", "Zn", "Zn", "Zn", "Zn", "Zn", "Zn", "Zn", "Zn", "Zn", "Zn", "Zn", "Zn", "Zn", "Zn", "Te", "Zn", "Te", "Te", "Be", "Te", "Te", "Te", "Be", "Be", "Be", "Be", "Be", "Te", "Te", "Te", "Te", "Te", "Te", "Be", "Be", "Be", "Te", "Te", "Te", "Be", "Be", "Be", "Te", "Te", "Te", "Be", "Be", "Be", "Te", "Te", "Te", "Be", "Be", "Be", "Te", "Te", "Te", "Be", "Be", "Be", "Te", "Te", "Te", "Be", "Be", "Be", "Te", "Te", "Te", "Be", "Be", "Be", "Te", "Te", "Te", "Be", "Be", "Be", "Be", "Be", "Be", "Te", "Te", "Te", "Be", "Te", "Te", "Te", "Zn", "Zn", "Zn", "Te", "Te", "Zn", "Zn", "Zn", "Zn", "Zn", "Zn", "Zn", "Zn", "Zn", "Zn", "Zn", "Zn", "Zn", "Zn", "Zn", "Zn", "Zn", "Zn", "Zn", "Zn", "Zn", "Zn", "Zn", "Zn", "Zn", "Zn", "Zn", "Zn", "Zn", "Zn", "Zn", "Zn", "Zn", "Zn", "Zn", "Zn", "Zn", "Zn", "Zn", "Zn", "Zn", "Zn", "Zn", "Zn", "Zn", "Zn", "Zn", "Zn", "Zn", "Zn", "Zn", "Zn"], "cartesian_positions_angstrom": [[-1.878, 2.067, -16.868], [-0.432, 7.203, -16.762], [0.673, 2.646, -16.736], [-2.998, 6.638, -16.644], [-4.869, 8.811, -16.587], [-3.704, 4.117, -16.548], [-2.345, 9.284, -16.409], [-5.489, 6.087, -16.403], [-4.085, 11.324, -16.372], [-1.196, 4.732, -16.339], [1.436, 5.123, -16.036], [-1.74, 7.687, -14.543], [-0.678, 3.047, -14.516], [0.809, 8.042, -14.553], [-6.772, 7.094, -14.417], [-4.266, 7.217, -14.3], [-0.106, 5.723, -14.058], [-5.899, 4.56, -14.001], [2.565, 6.229, -13.976], [-2.438, 6.399, -12.633], [-5.823, 8.335, -12.406], [-4.057, 10.357, -12.296], [-2.064, 2.699, -12.244], [-4.067, 4.419, -11.998], [0.042, 4.294, -11.841], [-3.983, 11.381, -10.046], [-5.967, 7.094, -9.994], [-2.012, 7.081, -10.005], [1.975, 7.047, -9.946], [-4.0, 5.681, -9.878], [-0.041, 5.691, -9.845], [-5.986, 8.503, -8.004], [-2.017, 8.515, -7.999], [-2.009, 2.834, -7.985], [-3.999, 9.929, -8.042], [-4.009, 4.223, -7.961], [0.0, 4.217, -7.946], [-2.001, 7.075, -6.004], [-6.004, 7.075, -6.004], [-2.001, 1.415, -6.004], [-4.002, 5.66, -6.004], [-8.005, 5.66, -6.004], [0.0, 5.66, -6.004], [-4.002, 4.245, -4.002], [-4.002, 9.905, -4.002], [0.0, 4.245, -4.002], [-2.001, 8.49, -4.002], [-6.004, 8.49, -4.002], [-2.001, 2.83, -4.002], [-2.001, 7.075, -2.001], [-6.004, 7.075, -2.001], [-2.001, 1.415, -2.001], [-4.002, 5.66, -2.001], [-8.005, 5.66, -2.001], [0.0, 5.66, -2.001], [-4.002, 4.245, 0.0], [-4.002, 9.905, 0.0], [0.0, 4.245, 0.0], [-2.001, 8.49, 0.0], [-6.004, 8.49, 0.0], [-2.001, 2.83, 0.0], [-2.001, 7.075, 2.001], [-6.004, 7.075, 2.001], [-2.001, 1.415, 2.001], [-4.002, 5.66, 2.001], [-8.005, 5.66, 2.001], [0.0, 5.66, 2.001], [-4.002, 4.245, 4.002], [-4.002, 9.905, 4.002], [0.0, 4.245, 4.002], [-2.001, 8.49, 4.002], [-6.004, 8.49, 4.002], [-2.001, 2.83, 4.002], [-2.001, 7.075, 6.004], [-6.004, 7.075, 6.004], [-2.001, 1.415, 6.004], [-4.002, 5.66, 6.004], [-8.005, 5.66, 6.004], [0.0, 5.66, 6.004], [-4.006, 9.893, 8.007], [-3.994, 4.247, 8.014], [-0.0, 4.256, 8.016], [-2.002, 8.502, 7.974], [-1.988, 2.833, 7.999], [-6.016, 8.494, 8.002], [-4.033, 5.688, 10.006], [-3.996, 11.296, 10.016], [0.032, 5.686, 10.012], [2.035, 7.05, 9.962], [-2.003, 7.067, 9.966], [-6.03, 7.059, 9.976], [-2.008, 8.83, 11.538], [-4.077, 4.373, 12.072], [-3.927, 10.003, 12.139], [0.011, 4.542, 12.137], [-1.967, 2.849, 12.131], [-6.024, 8.45, 12.211], [-0.054, 5.947, 14.482], [-1.878, 1.772, 14.511], [-6.132, 7.189, 14.573], [-4.467, 5.116, 14.696], [-3.299, 10.361, 14.907], [-1.496, 8.629, 15.761], [-2.213, 6.151, 15.829], [2.14, 4.688, 15.785], [-4.046, 8.166, 15.904], [-2.989, 3.677, 16.026], [-0.33, 4.232, 16.192], [-4.468, 9.876, 17.956], [-0.111, 8.214, 18.07], [-2.683, 7.814, 18.126], [1.016, 3.556, 18.224], [-1.543, 3.026, 18.164], [0.231, 1.041, 18.158], [-5.257, 7.257, 18.21], [-3.448, 5.251, 18.156], [-5.971, 4.732, 18.146], [1.693, 6.153, 18.249], [-0.88, 5.708, 18.342], [2.073, 4.572, 20.519], [1.322, 1.999, 20.572], [-3.409, 10.761, 20.524], [0.239, 6.734, 20.483], [-0.481, 4.115, 20.55], [-1.199, 1.491, 20.535], [-1.565, 8.761, 20.496], [-2.329, 6.206, 20.504], [-3.02, 3.607, 20.503], [-4.108, 8.197, 20.501], [-4.876, 5.653, 20.496], [0.965, 3.604, 22.844], [0.226, 1.059, 22.891], [-4.496, 9.804, 22.76], [-0.853, 5.656, 22.777], [-1.595, 3.07, 22.795], [1.682, 6.154, 22.783], [-2.688, 7.79, 22.811], [-3.402, 5.17, 22.717], [-0.139, 8.267, 22.839], [-5.234, 7.253, 22.836], [-5.945, 4.671, 22.814], [2.051, 4.579, 25.137], [1.308, 2.014, 25.257], [-3.423, 10.753, 25.0], [0.256, 6.679, 25.037], [-0.474, 4.066, 25.125], [-1.217, 1.491, 25.145], [-1.521, 8.699, 25.218], [-2.281, 6.179, 25.001], [-2.992, 3.541, 25.112], [-4.089, 8.175, 25.138], [-4.86, 5.644, 24.98]]}}, {"contact_face": "(0001)", "contact_strains_percent": [4.9, -1.6], "area_angstrom2": 68.0, "formula": "Be33Te39Zn76", "electron_barrier_eV": 1.55, "hole_barrier_eV": 0.85, "interface_energy_J_per_m2": 0.41, "k_mesh": [4, 4, 1], "largest_force_eV_per_angstrom": 0.065, "relaxation_settled": true, "thickest_mixed_layer_angstrom": 0.0, "contact_atoms": 76, "contact_atoms_over_3.6_angstrom_from_the_semiconductors": 59, "structure_from_the_learned_potential": {"lattice_angstrom": [[4.002, 5.66, 0.0], [-8.005, 5.66, 0.0], [1.986, 1.505, 41.98]], "species": ["Zn", "Zn", "Zn", "Zn", "Zn", "Zn", "Zn", "Zn", "Zn", "Zn", "Zn", "Zn", "Zn", "Zn", "Zn", "Zn", "Zn", "Zn", "Zn", "Zn", "Zn", "Zn", "Te", "Te", "Te", "Te", "Te", "Te", "Be", "Be", "Be", "Be", "Be", "Be", "Te", "Te", "Te", "Te", "Te", "Te", "Be", "Be", "Be", "Te", "Te", "Te", "Be", "Be", "Be", "Te", "Te", "Te", "Be", "Be", "Be", "Te", "Te", "Te", "Be", "Be", "Be", "Te", "Te", "Te", "Be", "Be", "Be", "Te", "Te", "Te", "Be", "Be", "Be", "Te", "Te", "Te", "Be", "Be", "Be", "Te", "Te", "Te", "Be", "Be", "Be", "Be", "Be", "Te", "Be", "Te", "Te", "Te", "Te", "Te", "Zn", "Zn", "Zn", "Zn", "Zn", "Zn", "Zn", "Zn", "Zn", "Zn", "Zn", "Zn", "Zn", "Zn", "Zn", "Zn", "Zn", "Zn", "Zn", "Zn", "Zn", "Zn", "Zn", "Zn", "Zn", "Zn", "Zn", "Zn", "Zn", "Zn", "Zn", "Zn", "Zn", "Zn", "Zn", "Zn", "Zn", "Zn", "Zn", "Zn", "Zn", "Zn", "Zn", "Zn", "Zn", "Zn", "Zn", "Zn", "Zn", "Zn", "Zn", "Zn", "Zn", "Zn"], "cartesian_positions_angstrom": [[1.408, 2.484, -16.76], [-1.791, 8.626, -16.678], [0.66, 7.507, -16.672], [-0.913, 0.864, -16.639], [-4.281, 9.612, -16.664], [-1.61, 5.984, -16.432], [-4.006, 6.983, -16.55], [-3.668, 4.424, -16.535], [-1.18, 3.462, -16.261], [-6.126, 5.506, -16.338], [1.818, 4.46, -15.155], [-3.256, 8.582, -14.542], [-3.834, 11.277, -14.396], [-0.723, 7.763, -14.449], [-5.526, 7.145, -14.442], [1.791, 6.962, -14.394], [-0.356, 5.271, -14.324], [0.112, 2.506, -14.241], [-2.909, 6.141, -14.093], [-2.076, 2.667, -12.328], [-6.056, 8.327, -12.285], [-1.97, 8.414, -12.301], [-3.968, 4.543, -12.223], [-4.049, 10.049, -12.05], [-0.062, 4.346, -11.871], [-1.985, 7.1, -10.007], [1.984, 7.054, -9.986], [-5.992, 7.035, -9.984], [-3.973, 5.676, -10.036], [-4.007, 11.36, -9.952], [-0.008, 5.709, -9.871], [-6.002, 8.483, -8.005], [-2.008, 2.826, -8.003], [-1.994, 8.514, -8.001], [-3.988, 4.256, -8.034], [-4.007, 9.898, -8.007], [-0.004, 4.223, -7.971], [-2.001, 7.075, -6.004], [-6.004, 7.075, -6.004], [-2.001, 1.415, -6.004], [-4.002, 5.66, -6.004], [-8.005, 5.66, -6.004], [0.0, 5.66, -6.004], [-4.002, 4.245, -4.002], [-4.002, 9.905, -4.002], [0.0, 4.245, -4.002], [-2.001, 8.49, -4.002], [-6.004, 8.49, -4.002], [-2.001, 2.83, -4.002], [-2.001, 7.075, -2.001], [-6.004, 7.075, -2.001], [-2.001, 1.415, -2.001], [-4.002, 5.66, -2.001], [-8.005, 5.66, -2.001], [0.0, 5.66, -2.001], [-4.002, 4.245, 0.0], [-4.002, 9.905, 0.0], [0.0, 4.245, 0.0], [-2.001, 8.49, 0.0], [-6.004, 8.49, 0.0], [-2.001, 2.83, 0.0], [-2.001, 7.075, 2.001], [-6.004, 7.075, 2.001], [-2.001, 1.415, 2.001], [-4.002, 5.66, 2.001], [-8.005, 5.66, 2.001], [0.0, 5.66, 2.001], [-4.002, 4.245, 4.002], [-4.002, 9.905, 4.002], [0.0, 4.245, 4.002], [-2.001, 8.49, 4.002], [-6.004, 8.49, 4.002], [-2.001, 2.83, 4.002], [-2.001, 7.075, 6.004], [-6.004, 7.075, 6.004], [-2.001, 1.415, 6.004], [-4.002, 5.66, 6.004], [-8.005, 5.66, 6.004], [0.0, 5.66, 6.004], [-4.014, 9.897, 8.01], [0.008, 4.235, 8.003], [-4.006, 4.248, 8.028], [-2.006, 8.509, 7.98], [-6.009, 8.484, 8.001], [-2.001, 2.837, 8.005], [0.02, 5.691, 9.937], [-4.012, 11.312, 9.995], [-1.995, 7.051, 9.93], [-4.037, 5.697, 10.005], [-6.042, 7.06, 9.996], [2.019, 7.077, 9.998], [-3.998, 9.968, 12.059], [-3.935, 4.514, 12.173], [-0.006, 4.614, 12.15], [-6.08, 8.384, 12.275], [-1.931, 8.289, 12.246], [-1.967, 2.77, 12.283], [-3.15, 6.92, 14.072], [-0.609, 6.853, 13.914], [0.063, 2.623, 14.146], [-3.927, 11.388, 14.256], [-5.498, 4.506, 14.341], [1.846, 7.112, 14.343], [-5.666, 7.187, 14.41], [0.729, 4.943, 15.54], [-1.381, 3.402, 16.204], [-1.74, 5.955, 16.221], [-4.558, 9.567, 16.299], [-6.463, 5.593, 16.421], [-3.792, 4.405, 16.372], [0.434, 7.481, 16.428], [-4.161, 7.042, 16.442], [-1.996, 8.581, 16.329], [2.9, 6.394, 16.531], [1.222, 2.59, 16.535], [-3.618, 8.423, 18.652], [-4.003, 11.003, 18.671], [1.416, 6.372, 18.773], [-1.082, 7.361, 18.59], [-5.807, 6.916, 18.734], [-0.362, 2.266, 18.6], [-2.905, 3.273, 18.684], [-5.469, 4.311, 18.628], [1.825, 3.858, 18.68], [-0.68, 4.806, 18.421], [-3.272, 5.836, 18.646], [-4.557, 9.639, 20.873], [-0.931, 0.895, 20.938], [0.534, 7.55, 21.002], [-1.998, 8.586, 20.86], [1.268, 2.445, 20.966], [-1.281, 3.46, 20.821], [-3.825, 4.482, 20.896], [-6.369, 5.517, 20.92], [0.903, 5.004, 20.951], [-1.641, 6.005, 20.82], [-4.191, 7.054, 20.96], [-3.597, 8.428, 23.114], [-3.986, 11.063, 23.144], [1.541, 6.353, 23.502], [-1.098, 7.359, 23.121], [-5.783, 6.93, 23.232], [-0.381, 2.27, 23.102], [-2.889, 3.219, 23.16], [-5.427, 4.28, 23.119], [1.81, 3.855, 23.2], [-0.709, 4.84, 23.092], [-3.258, 5.847, 23.176]]}, "structure_relaxed_in_r2scan": {"lattice_angstrom": [[4.002, 5.66, 0.0], [-8.005, 5.66, 0.0], [2.042, 1.659, 42.137]], "species": ["Zn", "Zn", "Zn", "Zn", "Zn", "Zn", "Zn", "Zn", "Zn", "Zn", "Zn", "Zn", "Zn", "Zn", "Zn", "Zn", "Zn", "Zn", "Zn", "Zn", "Zn", "Zn", "Te", "Te", "Te", "Te", "Te", "Te", "Be", "Be", "Be", "Be", "Be", "Be", "Te", "Te", "Te", "Te", "Te", "Te", "Be", "Be", "Be", "Te", "Te", "Te", "Be", "Be", "Be", "Te", "Te", "Te", "Be", "Be", "Be", "Te", "Te", "Te", "Be", "Be", "Be", "Te", "Te", "Te", "Be", "Be", "Be", "Te", "Te", "Te", "Be", "Be", "Be", "Te", "Te", "Te", "Be", "Be", "Be", "Te", "Te", "Te", "Be", "Be", "Be", "Be", "Be", "Te", "Be", "Te", "Te", "Te", "Te", "Te", "Zn", "Zn", "Zn", "Zn", "Zn", "Zn", "Zn", "Zn", "Zn", "Zn", "Zn", "Zn", "Zn", "Zn", "Zn", "Zn", "Zn", "Zn", "Zn", "Zn", "Zn", "Zn", "Zn", "Zn", "Zn", "Zn", "Zn", "Zn", "Zn", "Zn", "Zn", "Zn", "Zn", "Zn", "Zn", "Zn", "Zn", "Zn", "Zn", "Zn", "Zn", "Zn", "Zn", "Zn", "Zn", "Zn", "Zn", "Zn", "Zn", "Zn", "Zn", "Zn", "Zn", "Zn"], "cartesian_positions_angstrom": [[1.384, 2.341, -16.824], [-1.823, 8.503, -16.817], [0.622, 7.403, -16.756], [-0.864, 0.783, -16.664], [-4.359, 9.495, -16.774], [-1.625, 5.902, -16.437], [-4.037, 6.877, -16.546], [-3.704, 4.342, -16.758], [-1.213, 3.389, -16.385], [-6.156, 5.358, -16.196], [1.722, 4.475, -15.321], [-3.196, 8.628, -14.62], [-3.856, 11.309, -14.308], [-0.769, 7.688, -14.517], [-5.516, 7.208, -14.43], [1.766, 6.965, -14.437], [-0.394, 5.231, -14.269], [0.084, 2.561, -14.31], [-2.946, 6.113, -14.126], [-2.063, 2.673, -12.339], [-6.05, 8.39, -12.28], [-1.923, 8.48, -12.356], [-3.93, 4.573, -12.18], [-4.02, 10.067, -11.988], [-0.054, 4.35, -11.824], [-1.967, 7.138, -10.011], [1.99, 7.063, -9.974], [-5.981, 7.06, -9.973], [-3.95, 5.713, -10.01], [-3.99, 11.377, -9.918], [-0.009, 5.724, -9.844], [-5.997, 8.498, -7.998], [-2.007, 2.839, -7.997], [-1.986, 8.526, -8.001], [-3.982, 4.268, -8.024], [-3.999, 9.906, -7.988], [-0.001, 4.231, -7.956], [-2.001, 7.075, -6.004], [-6.004, 7.075, -6.004], [-2.001, 1.415, -6.004], [-4.002, 5.66, -6.004], [-8.005, 5.66, -6.004], [0.0, 5.66, -6.004], [-4.002, 4.245, -4.002], [-4.002, 9.905, -4.002], [0.0, 4.245, -4.002], [-2.001, 8.49, -4.002], [-6.004, 8.49, -4.002], [-2.001, 2.83, -4.002], [-2.001, 7.075, -2.001], [-6.004, 7.075, -2.001], [-2.001, 1.415, -2.001], [-4.002, 5.66, -2.001], [-8.005, 5.66, -2.001], [0.0, 5.66, -2.001], [-4.002, 4.245, 0.0], [-4.002, 9.905, 0.0], [0.0, 4.245, 0.0], [-2.001, 8.49, 0.0], [-6.004, 8.49, 0.0], [-2.001, 2.83, 0.0], [-2.001, 7.075, 2.001], [-6.004, 7.075, 2.001], [-2.001, 1.415, 2.001], [-4.002, 5.66, 2.001], [-8.005, 5.66, 2.001], [0.0, 5.66, 2.001], [-4.002, 4.245, 4.002], [-4.002, 9.905, 4.002], [0.0, 4.245, 4.002], [-2.001, 8.49, 4.002], [-6.004, 8.49, 4.002], [-2.001, 2.83, 4.002], [-2.001, 7.075, 6.004], [-6.004, 7.075, 6.004], [-2.001, 1.415, 6.004], [-4.002, 5.66, 6.004], [-8.005, 5.66, 6.004], [0.0, 5.66, 6.004], [-4.016, 9.889, 7.992], [-0.004, 4.212, 7.968], [-4.023, 4.227, 8.016], [-2.022, 8.494, 7.977], [-6.011, 8.477, 7.999], [-2.013, 2.826, 8.001], [-0.016, 5.677, 9.873], [-4.015, 11.3, 9.972], [-2.031, 7.018, 9.902], [-4.06, 5.666, 9.994], [-6.049, 7.057, 9.99], [1.994, 7.04, 9.969], [-4.002, 9.957, 12.029], [-4.009, 4.389, 12.144], [-0.092, 4.548, 12.039], [-6.105, 8.433, 12.26], [-1.995, 8.213, 12.262], [-2.011, 2.694, 12.279], [-3.145, 6.808, 14.055], [-0.569, 6.659, 13.826], [0.07, 2.674, 14.171], [-3.845, 11.369, 14.228], [-5.351, 4.72, 14.382], [1.869, 7.056, 14.351], [-5.656, 7.248, 14.383], [0.756, 4.963, 15.654], [-1.402, 3.444, 16.187], [-1.718, 6.011, 16.237], [-4.575, 9.615, 16.381], [-6.449, 5.611, 16.45], [-3.8, 4.457, 16.462], [0.421, 7.555, 16.374], [-4.134, 7.084, 16.413], [-2.004, 8.643, 16.314], [3.003, 6.473, 16.513], [1.233, 2.577, 16.535], [-3.598, 8.452, 18.704], [-3.985, 11.043, 18.689], [1.446, 6.407, 18.751], [-1.065, 7.403, 18.637], [-5.76, 6.934, 18.792], [-0.336, 2.31, 18.629], [-2.901, 3.288, 18.705], [-5.466, 4.328, 18.66], [1.846, 3.877, 18.642], [-0.705, 4.832, 18.496], [-3.264, 5.875, 18.699], [-4.58, 9.662, 20.905], [-0.944, 0.919, 21.001], [0.51, 7.559, 20.996], [-2.007, 8.631, 20.947], [1.258, 2.459, 20.995], [-1.307, 3.466, 20.9], [-3.842, 4.512, 20.906], [-6.385, 5.538, 20.924], [0.883, 5.0, 20.868], [-1.651, 6.031, 20.867], [-4.19, 7.096, 21.003], [-3.573, 8.451, 23.184], [-3.98, 11.073, 23.171], [1.545, 6.406, 23.587], [-1.067, 7.42, 23.18], [-5.758, 6.976, 23.285], [-0.333, 2.285, 23.204], [-2.861, 3.257, 23.129], [-5.417, 4.335, 23.149], [1.825, 3.89, 23.223], [-0.661, 4.865, 23.089], [-3.243, 5.896, 23.175]]}}, {"contact_face": "(0001)", "contact_strains_percent": [1.5, -0.5], "area_angstrom2": 90.6, "formula": "Be46Te54Zn91", "electron_barrier_eV": 1.71, "hole_barrier_eV": 0.7, "interface_energy_J_per_m2": 0.52, "rough_electron_barriers_at_the_semiconductors_upper_and_lower_faces_from_the_field_in_its_middle_eV": [1.86, 1.56], "k_mesh": [4, 2, 1], "largest_force_eV_per_angstrom": 0.045, "relaxation_settled": true, "thickest_mixed_layer_angstrom": 1.7, "contact_atoms": 91, "contact_atoms_over_3.6_angstrom_from_the_semiconductors": 67, "structure_from_the_learned_potential": {"lattice_angstrom": [[-8.005, 0.0, 0.0], [-4.002, -11.32, 0.0], [-2.416, 2.398, 41.737]], "species": ["Zn", "Zn", "Zn", "Zn", "Zn", "Zn", "Zn", "Zn", "Zn", "Zn", "Zn", "Zn", "Zn", "Zn", "Zn", "Zn", "Zn", "Zn", "Zn", "Zn", "Zn", "Zn", "Zn", "Zn", "Zn", "Zn", "Zn", "Zn", "Zn", "Zn", "Zn", "Te", "Te", "Te", "Te", "Te", "Te", "Te", "Be", "Te", "Be", "Be", "Be", "Be", "Be", "Be", "Be", "Te", "Te", "Te", "Te", "Te", "Te", "Te", "Te", "Be", "Be", "Be", "Be", "Te", "Te", "Te", "Te", "Be", "Be", "Be", "Be", "Te", "Te", "Te", "Te", "Be", "Be", "Be", "Be", "Te", "Te", "Te", "Te", "Be", "Be", "Be", "Be", "Te", "Te", "Te", "Te", "Be", "Be", "Be", "Be", "Te", "Te", "Te", "Te", "Be", "Be", "Be", "Be", "Te", "Te", "Te", "Te", "Be", "Be", "Be", "Be", "Te", "Te", "Te", "Te", "Be", "Be", "Be", "Be", "Be", "Be", "Te", "Be", "Be", "Te", "Te", "Te", "Be", "Te", "Te", "Te", "Te", "Be", "Zn", "Zn", "Zn", "Te", "Te", "Zn", "Zn", "Zn", "Zn", "Zn", "Zn", "Zn", "Zn", "Zn", "Zn", "Zn", "Zn", "Zn", "Zn", "Zn", "Zn", "Zn", "Zn", "Zn", "Zn", "Zn", "Zn", "Zn", "Zn", "Zn", "Zn", "Zn", "Zn", "Zn", "Zn", "Zn", "Zn", "Zn", "Zn", "Zn", "Zn", "Zn", "Zn", "Zn", "Zn", "Zn", "Zn", "Zn", "Zn", "Zn", "Zn", "Zn", "Zn", "Zn", "Zn", "Zn", "Zn", "Zn", "Zn", "Zn", "Zn", "Zn"], "cartesian_positions_angstrom": [[-8.87, -3.594, -17.051], [-3.494, -3.666, -17.093], [-6.178, -3.562, -16.998], [-6.272, -8.061, -16.834], [-2.208, -1.272, -16.987], [-8.916, -7.948, -16.939], [-10.234, -10.258, -16.93], [-4.843, -10.309, -16.797], [-3.494, -8.03, -16.467], [-7.5, -1.242, -16.753], [-7.585, -10.275, -16.662], [-4.892, -5.742, -16.352], [-4.91, -1.218, -16.638], [-7.546, -5.799, -16.297], [-2.156, -5.82, -16.156], [-2.202, -3.007, -14.809], [-4.826, -2.96, -14.721], [-7.522, -2.926, -14.707], [-5.226, -7.428, -14.503], [-0.859, -0.619, -14.602], [-6.194, -9.74, -14.473], [-3.427, -0.656, -14.541], [-8.906, -9.794, -14.456], [-3.476, -9.676, -14.391], [-6.212, -5.001, -14.1], [-3.521, -5.164, -14.002], [-8.887, -5.065, -14.039], [-9.95, -8.71, -12.41], [-6.021, -8.515, -12.297], [-6.036, -2.995, -12.317], [-1.97, -2.992, -12.218], [-8.048, -6.8, -12.135], [-7.988, -1.231, -12.081], [-4.026, -1.309, -12.018], [-3.869, -6.904, -11.973], [-6.005, -9.902, -10.036], [-9.984, -9.904, -10.012], [-6.018, -4.285, -9.992], [-7.986, 0.05, -9.995], [-1.992, -4.276, -9.922], [-4.005, 0.023, -9.977], [-8.022, -5.675, -9.968], [-3.999, -5.627, -9.902], [-6.008, -8.499, -8.009], [-6.006, -2.825, -8.013], [-10.001, -8.494, -8.006], [-1.992, -2.805, -7.984], [-7.998, -1.402, -8.023], [-4.0, -1.417, -8.009], [-8.002, -7.097, -8.0], [-4.006, -7.1, -7.985], [-10.006, -9.905, -6.004], [-6.004, -9.905, -6.004], [-6.004, -4.245, -6.004], [-2.001, -4.245, -6.004], [-8.005, -5.66, -6.004], [-4.002, -5.66, -6.004], [-4.002, 0.0, -6.004], [-8.005, 0.0, -6.004], [-8.005, -7.075, -4.002], [-4.002, -7.075, -4.002], [-4.002, -1.415, -4.002], [-8.005, -1.415, -4.002], [-6.004, -2.83, -4.002], [-2.001, -2.83, -4.002], [-6.004, -8.49, -4.002], [-10.006, -8.49, -4.002], [-6.004, -4.245, -2.001], [-2.001, -4.245, -2.001], [-6.004, -9.905, -2.001], [-10.006, -9.905, -2.001], [-4.002, 0.0, -2.001], [-8.005, 0.0, -2.001], [-4.002, -5.66, -2.001], [-8.005, -5.66, -2.001], [-4.002, -1.415, 0.0], [-8.005, -1.415, 0.0], [-4.002, -7.075, 0.0], [-8.005, -7.075, 0.0], [-6.004, -8.49, 0.0], [-10.006, -8.49, 0.0], [-2.001, -2.83, 0.0], [-6.004, -2.83, 0.0], [-6.004, -9.905, 2.001], [-10.006, -9.905, 2.001], [-2.001, -4.245, 2.001], [-6.004, -4.245, 2.001], [-4.002, -5.66, 2.001], [-8.005, -5.66, 2.001], [0.0, 0.0, 2.001], [-4.002, 0.0, 2.001], [-4.002, -7.075, 4.002], [-8.005, -7.075, 4.002], [-8.005, -1.415, 4.002], [-4.002, -1.415, 4.002], [-2.001, -2.83, 4.002], [-6.004, -2.83, 4.002], [-10.006, -8.49, 4.002], [-6.004, -8.49, 4.002], [-2.001, -4.245, 6.004], [-6.004, -4.245, 6.004], [-10.006, -9.905, 6.004], [-6.004, -9.905, 6.004], [0.0, 0.0, 6.004], [-4.002, 0.0, 6.004], [-8.005, -5.66, 6.004], [-4.002, -5.66, 6.004], [-4.016, -7.105, 7.984], [-7.993, -7.101, 7.989], [-3.997, -1.393, 8.016], [-8.016, -1.395, 8.011], [-2.005, -2.804, 7.99], [-10.006, -8.496, 7.993], [-6.008, -2.801, 7.993], [-6.007, -8.534, 8.071], [-4.015, -5.64, 9.918], [-8.001, -5.644, 9.931], [-2.004, -4.263, 9.952], [-8.041, 0.025, 10.02], [-3.972, 0.019, 10.033], [-10.01, -9.928, 9.974], [-6.007, -4.236, 9.964], [-6.008, -9.865, 10.184], [-10.03, -8.398, 11.831], [-3.924, -6.897, 12.002], [-7.933, -1.405, 12.007], [-8.124, -6.914, 12.006], [-4.07, -1.41, 12.032], [-6.011, -2.874, 11.982], [-1.996, -3.026, 12.386], [-6.021, -8.474, 12.727], [-2.064, -5.441, 13.347], [-10.003, -9.483, 14.017], [-5.998, -4.166, 14.078], [-4.026, 0.014, 14.242], [-7.785, -0.141, 14.339], [-5.864, -9.994, 14.821], [-2.043, -3.616, 15.049], [-8.1, -5.544, 15.099], [-1.943, -1.152, 15.348], [-3.871, -5.343, 15.305], [-7.363, -8.011, 15.398], [-7.736, -2.627, 15.474], [-4.71, -7.773, 15.355], [-10.018, -7.262, 15.658], [-5.792, -1.035, 15.874], [-7.6, -10.993, 16.798], [-4.41, -10.917, 16.948], [-3.28, -3.978, 17.367], [-8.605, -4.156, 17.39], [-7.239, -6.391, 17.583], [-5.923, -4.086, 17.764], [-5.955, -8.809, 17.555], [-4.618, -6.35, 17.639], [-8.619, -8.749, 17.756], [-3.272, -8.699, 17.74], [-9.994, -10.881, 18.069], [-7.353, -1.845, 17.954], [-1.985, -1.442, 17.975], [-4.552, -1.824, 18.015], [-9.89, -6.366, 18.093], [-5.955, -10.171, 19.925], [-8.598, -10.137, 20.259], [-3.249, -1.089, 20.274], [-11.338, -10.118, 20.388], [-5.967, -1.091, 20.193], [-4.642, -3.408, 20.152], [-0.625, -1.068, 20.225], [-7.303, -3.412, 20.201], [-5.993, -5.655, 20.201], [-1.924, -3.431, 19.659], [-8.604, -5.615, 20.318], [-7.296, -7.894, 19.909], [-3.342, -5.619, 20.085], [-9.974, -7.891, 20.312], [-4.642, -7.902, 19.914], [-5.937, -8.583, 22.378], [-8.576, -8.572, 22.536], [-7.243, -10.87, 22.486], [-3.265, -8.606, 22.644], [-9.96, -10.911, 22.584], [-4.593, -1.921, 22.416], [-4.63, -10.856, 22.631], [-7.26, -1.917, 22.431], [-5.845, -4.067, 23.128], [-1.912, -1.913, 22.548], [-8.591, -4.105, 22.659], [-7.2, -6.311, 22.679], [-3.214, -4.101, 22.304], [-9.946, -6.346, 22.581], [-4.6, -6.312, 22.426]]}, "structure_relaxed_in_r2scan": {"lattice_angstrom": [[-8.005, 0.0, 0.0], [-4.002, -11.32, 0.0], [-2.388, 2.328, 41.602]], "species": ["Zn", "Zn", "Zn", "Zn", "Zn", "Zn", "Zn", "Zn", "Zn", "Zn", "Zn", "Zn", "Zn", "Zn", "Zn", "Zn", "Zn", "Zn", "Zn", "Zn", "Zn", "Zn", "Zn", "Zn", "Zn", "Zn", "Zn", "Zn", "Zn", "Zn", "Zn", "Te", "Te", "Te", "Te", "Te", "Te", "Te", "Be", "Te", "Be", "Be", "Be", "Be", "Be", "Be", "Be", "Te", "Te", "Te", "Te", "Te", "Te", "Te", "Te", "Be", "Be", "Be", "Be", "Te", "Te", "Te", "Te", "Be", "Be", "Be", "Be", "Te", "Te", "Te", "Te", "Be", "Be", "Be", "Be", "Te", "Te", "Te", "Te", "Be", "Be", "Be", "Be", "Te", "Te", "Te", "Te", "Be", "Be", "Be", "Be", "Te", "Te", "Te", "Te", "Be", "Be", "Be", "Be", "Te", "Te", "Te", "Te", "Be", "Be", "Be", "Be", "Te", "Te", "Te", "Te", "Be", "Be", "Be", "Be", "Be", "Be", "Te", "Be", "Be", "Te", "Te", "Te", "Be", "Te", "Te", "Te", "Te", "Be", "Zn", "Zn", "Zn", "Te", "Te", "Zn", "Zn", "Zn", "Zn", "Zn", "Zn", "Zn", "Zn", "Zn", "Zn", "Zn", "Zn", "Zn", "Zn", "Zn", "Zn", "Zn", "Zn", "Zn", "Zn", "Zn", "Zn", "Zn", "Zn", "Zn", "Zn", "Zn", "Zn", "Zn", "Zn", "Zn", "Zn", "Zn", "Zn", "Zn", "Zn", "Zn", "Zn", "Zn", "Zn", "Zn", "Zn", "Zn", "Zn", "Zn", "Zn", "Zn", "Zn", "Zn", "Zn", "Zn", "Zn", "Zn", "Zn", "Zn", "Zn", "Zn"], "cartesian_positions_angstrom": [[-8.892, -3.597, -17.039], [-3.497, -3.594, -17.029], [-6.202, -3.555, -16.959], [-6.273, -8.028, -16.804], [-2.212, -1.232, -16.916], [-8.895, -7.904, -16.894], [-10.222, -10.222, -16.884], [-4.859, -10.268, -16.805], [-3.511, -7.949, -16.606], [-7.517, -1.226, -16.774], [-7.572, -10.257, -16.75], [-4.875, -5.708, -16.412], [-4.903, -1.19, -16.673], [-7.559, -5.793, -16.21], [-2.163, -5.778, -16.106], [-2.177, -3.054, -14.781], [-4.785, -2.976, -14.765], [-7.551, -2.945, -14.744], [-5.138, -7.401, -14.515], [-0.83, -0.583, -14.597], [-6.205, -9.709, -14.488], [-3.421, -0.67, -14.531], [-8.885, -9.8, -14.487], [-3.46, -9.591, -14.548], [-6.2, -4.994, -14.177], [-3.523, -5.157, -13.982], [-8.848, -5.086, -13.958], [-9.98, -8.762, -12.438], [-6.043, -8.442, -12.317], [-6.027, -3.032, -12.375], [-1.947, -2.991, -12.196], [-8.12, -6.841, -12.068], [-7.97, -1.248, -12.094], [-4.027, -1.348, -12.005], [-3.86, -6.922, -11.959], [-6.013, -9.898, -10.067], [-9.994, -9.917, -10.01], [-6.03, -4.295, -10.009], [-7.993, 0.042, -9.999], [-1.999, -4.275, -9.901], [-4.011, 0.015, -9.978], [-8.037, -5.687, -9.931], [-4.003, -5.628, -9.891], [-6.007, -8.51, -8.022], [-6.009, -2.829, -8.024], [-10.005, -8.499, -8.01], [-1.998, -2.8, -7.976], [-8.004, -1.403, -8.02], [-4.005, -1.415, -8.003], [-8.003, -7.108, -7.981], [-4.009, -7.104, -7.978], [-10.006, -9.905, -6.004], [-6.004, -9.905, -6.004], [-6.004, -4.245, -6.004], [-2.001, -4.245, -6.004], [-8.005, -5.66, -6.004], [-4.002, -5.66, -6.004], [-4.002, 0.0, -6.004], [-8.005, 0.0, -6.004], [-8.005, -7.075, -4.002], [-4.002, -7.075, -4.002], [-4.002, -1.415, -4.002], [-8.005, -1.415, -4.002], [-6.004, -2.83, -4.002], [-2.001, -2.83, -4.002], [-6.004, -8.49, -4.002], [-10.006, -8.49, -4.002], [-6.004, -4.245, -2.001], [-2.001, -4.245, -2.001], [-6.004, -9.905, -2.001], [-10.006, -9.905, -2.001], [-4.002, 0.0, -2.001], [-8.005, 0.0, -2.001], [-4.002, -5.66, -2.001], [-8.005, -5.66, -2.001], [-4.002, -1.415, 0.0], [-8.005, -1.415, 0.0], [-4.002, -7.075, 0.0], [-8.005, -7.075, 0.0], [-6.004, -8.49, 0.0], [-10.006, -8.49, 0.0], [-2.001, -2.83, 0.0], [-6.004, -2.83, 0.0], [-6.004, -9.905, 2.001], [-10.006, -9.905, 2.001], [-2.001, -4.245, 2.001], [-6.004, -4.245, 2.001], [-4.002, -5.66, 2.001], [-8.005, -5.66, 2.001], [0.0, 0.0, 2.001], [-4.002, 0.0, 2.001], [-4.002, -7.075, 4.002], [-8.005, -7.075, 4.002], [-8.005, -1.415, 4.002], [-4.002, -1.415, 4.002], [-2.001, -2.83, 4.002], [-6.004, -2.83, 4.002], [-10.006, -8.49, 4.002], [-6.004, -8.49, 4.002], [-2.001, -4.245, 6.004], [-6.004, -4.245, 6.004], [-10.006, -9.905, 6.004], [-6.004, -9.905, 6.004], [0.0, 0.0, 6.004], [-4.002, 0.0, 6.004], [-8.005, -5.66, 6.004], [-4.002, -5.66, 6.004], [-4.016, -7.1, 7.994], [-8.001, -7.096, 7.995], [-4.001, -1.408, 8.014], [-8.018, -1.412, 8.004], [-2.009, -2.819, 8.002], [-10.009, -8.499, 7.995], [-6.008, -2.818, 8.007], [-6.01, -8.523, 8.059], [-4.015, -5.654, 9.945], [-8.015, -5.649, 9.95], [-2.015, -4.27, 9.972], [-8.036, -0.009, 10.012], [-3.986, -0.015, 10.037], [-10.016, -9.946, 9.962], [-6.009, -4.241, 9.993], [-6.014, -9.9, 10.144], [-10.045, -8.416, 11.807], [-3.937, -6.929, 12.025], [-7.958, -1.437, 12.014], [-8.152, -6.932, 12.017], [-4.069, -1.428, 12.073], [-6.02, -2.888, 12.036], [-2.017, -3.082, 12.445], [-6.06, -8.546, 12.643], [-2.072, -5.517, 13.464], [-10.014, -9.533, 13.966], [-6.037, -4.303, 14.114], [-3.954, 0.12, 14.206], [-7.817, -0.131, 14.309], [-5.842, -9.897, 14.839], [-2.018, -3.585, 15.1], [-8.182, -5.502, 15.339], [-1.949, -1.113, 15.334], [-3.878, -5.287, 15.428], [-7.338, -7.924, 15.511], [-7.681, -2.611, 15.437], [-4.67, -7.724, 15.575], [-10.019, -7.374, 15.584], [-5.774, -0.972, 15.785], [-7.575, -10.911, 16.786], [-4.426, -10.848, 16.914], [-3.238, -3.95, 17.488], [-8.612, -4.016, 17.496], [-7.226, -6.296, 17.754], [-5.929, -3.984, 17.701], [-5.957, -8.75, 17.66], [-4.613, -6.27, 17.791], [-8.623, -8.671, 17.794], [-3.264, -8.642, 17.792], [-9.972, -10.824, 17.98], [-7.326, -1.742, 17.905], [-1.958, -1.505, 17.91], [-4.552, -1.759, 17.93], [-9.898, -6.334, 18.015], [-5.941, -10.141, 20.09], [-8.584, -10.131, 20.23], [-3.252, -1.04, 20.147], [-11.325, -10.117, 20.276], [-5.965, -1.079, 20.135], [-4.629, -3.39, 20.063], [-0.613, -1.066, 20.158], [-7.295, -3.391, 20.18], [-5.965, -5.616, 20.207], [-1.909, -3.378, 19.819], [-8.58, -5.587, 20.188], [-7.277, -7.873, 19.98], [-3.302, -5.596, 20.055], [-9.956, -7.868, 20.226], [-4.628, -7.888, 19.957], [-5.929, -8.601, 22.44], [-8.579, -8.589, 22.446], [-7.245, -10.888, 22.452], [-3.261, -8.598, 22.489], [-9.943, -10.9, 22.504], [-4.584, -1.901, 22.291], [-4.602, -10.887, 22.528], [-7.255, -1.903, 22.375], [-5.864, -4.068, 22.83], [-1.92, -1.911, 22.385], [-8.594, -4.079, 22.716], [-7.226, -6.319, 22.531], [-3.221, -4.09, 22.278], [-9.928, -6.314, 22.458], [-4.592, -6.321, 22.414]]}}], "notes_on_the_results": {"notes": ["in cells 1, 2 and 3 the two interfaces together are rich in the semiconductor's anions, as the search could choose among a face's endings and add atoms; a real contact with fewer to draw on could have another barrier", "the chemical potentials given are in the middle of the range that the two crystals allow; the search could add or remove atoms at those, as if from a reservoir, and the interface energy includes what that gained; had the two crystals been their only source, with pure elements left over, the same cells would give about 0.8 J/m², or less if those elements reacted in turn", "in 2 of its 3 cells the two crystals have mixed, so the interface isn't abrupt: the barrier there is that of the mixed layer found, and not of the contact's own crystal and face, and the interface energy includes the heat of that reaction, as far as this thin cell and short search let it go", "the learned potential has this contact's own cell up to 12% from r²SCAN's, so its choice of cells, and the strain energy that the interface energy rests on, are less sure"]}, "run_times": ["structure search with the learned potential PET-MAD, 3 runs (148 to 191 atoms): 483 to 1,762 s each on 16 vCPUs (AMD EPYC, Intel Xeon).", "r²SCAN relaxation in our DFT code, 3 runs (148 to 191 atoms): 184 to 299 s each on 16 vCPUs (AMD EPYC, Intel Xeon).", "r²SCAN single point in our DFT code (152 atoms): 690 s on 60 vCPUs (Intel Xeon).", "r²SCAN single point in our DFT code (148 atoms): 408 s on 16 vCPUs (Intel Xeon).", "r²SCAN single point in our DFT code (191 atoms): 100 s on 60 vCPUs (AMD EPYC)."]}